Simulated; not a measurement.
{"formula": "MnPt", "space_group": "P4/mmm", "property": "magnetic ground state among collinear orders", "method": {"name": "r²SCAN", "program": "dft", "known_error": "On metals of V to Ni other than oxides and halides in our tests, it told rightly whether a magnet has a net moment or is an antiferromagnet in 82 of 96, made strong magnets' net moments 14% too large on average, and gave moments to 13 of 22 that have no magnetic order."}, "notes": ["The moments are spins alone, and a site's is that within a sphere whose radius is about 0.4 of its atom's shortest bond.", "The values with spin–orbit coupling rest on a further run, with no atom moved and the spins started along c. All the others leave it out.", "r²SCAN can give a metal moments that are too large, or that the real one lacks, and can choose the wrong order.", "r²SCAN's large moments on Mn made several metals' volumes over 5% too large in our tests."], "caution": "Some of these results are doubtful; see the notes after them.", "structure": {"cell": {"a": 2.834, "c": 3.659}, "sites": [["Mn", "1a", 0, 0, 0], ["Pt", "1d", 0.5, 0.5, 0.5]], "relaxed_in": "r²SCAN", "starting_structure": "a measured one from the Crystallography Open Database"}, "values": {"magnetic_order": "antiferromagnetic", "kind_of_order_is_decided_in_this_method": true, "net_moment_μB_per_formula_unit": 0.0, "site_moments_μB": {"Mn": [4.04, -4.04]}, "with_spin_orbit": {"sizes_of_spin_moments_μB": {"Mn": 4.02}}, "without_it_on_the_same_k_points": {"sizes_of_spin_moments_μB": {"Mn": 4.04}}, "list_of_orders": [{"order": "the ground state's order (spins opposed in all of the Mn–Mn pairs at 2.83 Å and none at 3.66 Å)", "energy_meV_per_magnetic_atom": -244}, {"order": "spins opposed in all of the Mn–Mn pairs at 2.83 Å and all at 3.66 Å", "energy_meV_per_magnetic_atom": -170}, {"order": "spins opposed in none of the Mn–Mn pairs at 2.83 Å and all at 3.66 Å", "energy_meV_per_magnetic_atom": -53}, {"order": "parallel spins", "energy_meV_per_magnetic_atom": 0}]}, "measured": ["The measured magnetic order is antiferromagnetic, with collinear moments (quoted by Meng et al., arXiv:2604.06619, 2026).", "The measured ordered moment of its Mn atoms is 4.3 μB, at room temperature (quoted by Kang et al., arXiv:2112.13954, 2021).", "A real order can be non-collinear, or repeat over a longer distance than any of the few arrangements that are calculated.", "An ordered moment that is measured by neutrons includes the orbital part, and in an antiferromagnet is lowered by zero-point fluctuations of the spins, while a calculated one is the spin within a sphere."], "ground_state": {"method": "r²SCAN", "program": "dft", "energy_above_hull_meV_per_atom": 0}, "notes_on_the_results": {"notes": ["By their coarse meshes of k-points, the list's energies can be several meV off.", "Spins are opposed in all of the Mn–Mn pairs at 2.83 Å and in none at 3.66 Å. The spins form alternating (110) layers, 2.0 Å apart.", "This is the lowest state found from 14 collinear starts. The list's distances and energies, per Mn, are from rougher runs with fewer k-points, on one structure close to the final one. With the two compared states relaxed and with the full k-points, this state lies 185 meV per Mn below parallel spins. The list leaves out further states, from +22 up."]}}